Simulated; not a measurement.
{"compound": "Cu4(C6H14PSe2)4", "formula": "C24H56Cu4P4Se8", "g_per_mol": 1354.6, "ligands_with_charges_guessed_from_their_bond_lengths": {"C6H14PSe2": "CC(C)P(=[Se])([Se-])C(C)C, bound by 2 Se to 3 metal atoms"}, "crystal": "The start is a measured structure (at 100 K, Nguyen et al., 2006, doi:10.1039/b603198f; COD 7101096). As it's used here, it's in P2_1/c and is made of molecules, with 4 C24H56Cu4P4Se8 in a primitive cell.", "method": "Plane-wave PAW DFT in VASP 6.6.1, at 520 eV, without spin–orbit coupling. rev-vdW-DF2 relaxed the crystal, with its cell and in its starting symmetry unless a mode at Γ proved clearly unstable, and the free molecule. r²SCAN-D4, r²SCAN+rVV10 and, in all but the dearest crystals, PBE0-D4 are single points on those structures. The compound is taken to stay this crystal and to evaporate whole: melting, other crystal forms, the loss of a ligand and decomposition weren't calculated, so a value doesn't show that it can be sublimed. Each molecule is in a cube that keeps it over 9 Å from its images, with a dipole correction. The crystal's k-mesh is 2×1×1 for its energies, in a primitive cell of 12.8×17.5×18.6 Å, and repeats over at least 10.5 Å for its relaxation. PBE0's exact exchange is cut off at 7 Å in both phases. No other size of molecule was tried in the vapour. Its vibrations weren't calculated, so it has no vapour pressure, and the crystal's stability is untested.", "known_errors": ["In a check against measurements, rev-vdW-DF2 met our marks for enthalpies and temperatures, but missed our mark for changes between like compounds. They're mostly halides, carbonyls, cyclopentadienyls and β-diketonates, with no amide or alkoxide. Some vibrations, single points and gases' shapes were redone after its first scores.", "On 69 measured crystals the enthalpy's mean error was 13% in rev-vdW-DF2, 13% in r²SCAN-D4, 19% in r²SCAN+rVV10 and 11% in PBE0-D4, with biases of +8%, +3%, +17% and +3%. Part of that is the measurements', as two of one compound differ by 13% on average, in the 39 that have several. In rev-vdW-DF2 the change between 92 like pairs was off by 14 kJ/mol (81% of its mean size), with the right sign in 40 of the 53 changes of 10 kJ/mol or more.", "On 29, the kelvins at which a measured pressure is reached were off by 8%, 12%, 8% and 12%, in that order of methods, and the pressures by a mean 1.0, 1.6, 1.0 and 1.7 powers of ten. For the 16 metal-organics, hypothetical packings included, log10 of the calculated pressure over the measured one averaged +1.2, +1.9, +0.1 and +2.4, and 9 M(acac)3's entropies of sublimation were 12 to 20% too high, which r²SCAN+rVV10's high enthalpies offset.", "Hypothetical packings were off by 24% in 25 enthalpies and 15% in 6 temperatures, in rev-vdW-DF2. The worst temperature, ZrBr4's, was off by -44%.", "A second DFT program, our DFT code, repeated 44 early crystals' static energies on the same structures. It differed by a mean 1.5% in r²SCAN+rVV10, but was always lower in rev-vdW-DF2: by 4 to 7% for compounds with carbon, and by up to 18% for halides.", "In small crystals, 680 eV (six tested) or finer grids (five) moved the static energies by 0.6% at most. Another 3 Å on the least vacuum and the mesh's least repeat (eleven) moved them by up to 0.3%, or 2% in SbI3. A larger cell for the vibrations moved six crystals' entropies by up to 1.6%, and their lowest optical modes by up to 7%, but in 39 whose first cell had forces of over 0.04 eV/Å it moved the entropy by up to 6%, and in 17 of those a low mode by 10 to 58%. ", "For a random 30 early molecules of over 35 atoms, a longer search of the gas's shapes, from another seed, gained at most 0.6 kJ/mol (0.3% of the static energy). "], "spin": {"net_unpaired_electrons": "0", "about": "The lowest that was found in r²SCAN, for the molecule in its starting shape. It's held in both phases, with the crystal's molecules parallel. The others may differ in a metal's own spin, and so needn't be a ladder of couplings. The monomer's spin was chosen separately.", "others_in_kJ_per_mol_above_it": {"2": 215, "4": 506}}, "sublimation": [{"change": "Cu4(C6H14PSe2)4, crystal → Cu4(C6H14PSe2)4, gas", "static_energy_kJ_per_mol": {"rev-vdW-DF2": 234.6, "r²SCAN-D4": 203.5, "r²SCAN+rVV10": 230.5, "PBE0-D4": 212.6, "range": "31.1 kJ/mol, 14% of their mean size"}, "enthalpy_at_298_K_kJ_per_mol_guessed_as_2RT_less": {"rev-vdW-DF2": 229.7, "r²SCAN-D4": 198.5, "r²SCAN+rVV10": 225.6, "PBE0-D4": 207.6, "range": "31.2 kJ/mol, 14% of their mean size"}}, {"change": "1/4 Cu4(C6H14PSe2)4, crystal → CuC6H14PSe2 (the monomer), gas", "static_energy_kJ_per_mol": {"rev-vdW-DF2": 207.5, "r²SCAN-D4": 213.5, "r²SCAN+rVV10": 222.1, "PBE0-D4": 218.5, "range": "14.6 kJ/mol, 7% of their mean size"}, "enthalpy_at_298_K_kJ_per_mol_guessed_as_2RT_less": {"rev-vdW-DF2": 202.5, "r²SCAN-D4": 208.5, "r²SCAN+rVV10": 217.1, "PBE0-D4": 213.5, "range": "14.6 kJ/mol, 7% of their mean size"}}], "parts_of_the_first_static_energy_kJ_per_mol": {"parting_the_rigid_molecules_in_rev-vdW-DF2": 250.9, "their_relaxing_in_the_gas_in_rev-vdW-DF2": -16.3, "the_D4_term_of_r²SCAN-D4": 152.1, "the_D4_term_of_PBE0-D4": 241.7}, "in_rev-vdW-DF2": {"mean_bonds_Å": {"measured": {"Cu–Se": 2.402, "Cu to Cu (bridged, and perhaps no bond)": 2.783}, "relaxed_crystal": {"Cu–Se": 2.417, "Cu to Cu (bridged, and perhaps no bond)": 2.682}, "gas": {"Cu–Se": 2.414, "Cu to Cu (bridged, and perhaps no bond)": 2.672}}, "crystal": {"density_g_per_cm3": 2.151, "short_contacts_between_molecules_Å": {"H···H": 2.11, "Se···H": 2.81, "C···H": 2.8, "Cu···C": 4.04}, "space_group": "P2_1/c", "hall_symbol": "-P 2ybc", "cell_Å_and_degrees": [12.812, 17.518, 22.434, 90.0, 123.816, 90.0], "fractional_sites": "Se 0.4895 0.2078 0.8836; Se 0.9153 0.2166 0.8081; Se 0.1468 0.1346 0.0196; Se 0.4479 0.4005 0.9594; Se 0.2484 0.0768 0.8987; Se 0.4692 0.2318 0.0660; Se 0.1602 0.2831 0.7812; Se 0.1327 0.3559 0.9510; Cu 0.3810 0.1896 0.9446; Cu 0.1348 0.1935 0.8525; Cu 0.2440 0.2366 0.9935; Cu 0.2576 0.3257 0.9036; P 0.1934 0.0402 0.9747; P 0.5403 0.3507 0.0658; P 0.3275 0.2463 0.7805; P 0.9356 0.3244 0.8619; C 0.9481 0.0101 0.8567; C 0.0948 0.8963 0.9127; C 0.2880 0.9519 0.0974; C 0.4472 0.0250 0.0874; C 0.6034 0.3835 0.2054; C 0.3905 0.4290 0.1017; C 0.7783 0.4175 0.1235; C 0.7402 0.2880 0.0648; C 0.1660 0.1965 0.6372; C 0.2412 0.0971 0.7340; C 0.4087 0.3981 0.7912; C 0.4608 0.3042 0.7259; C 0.7373 0.3981 0.7410; C 0.9528 0.4204 0.7669; C 0.8293 0.3986 0.9285; C 0.8678 0.2562 0.9488; C 0.0568 0.9742 0.9259; C 0.3232 0.9813 0.0464; C 0.5270 0.4134 0.1283; C 0.7122 0.3401 0.1089; C 0.2744 0.1704 0.7116; C 0.3653 0.3278 0.7429; C 0.8772 0.4070 0.7996; C 0.8330 0.3222 0.8965; H 0.9724 0.0170 0.8169; H 0.9224 0.0666 0.8663; H 0.8655 0.9722 0.8334; H 0.0094 0.8622 0.8771; H 0.1546 0.8638 0.9626; H 0.1448 0.9021 0.8858; H 0.3617 0.9122 0.1361; H 0.1979 0.9210 0.0697; H 0.2814 0.0000 0.1268; H 0.4392 0.0759 0.1135; H 0.4779 0.0434 0.0525; H 0.5201 0.9872 0.1292; H 0.5839 0.4187 0.2389; H 0.7053 0.3852 0.2299; H 0.5784 0.3241 0.2084; H 0.3426 0.3761 0.1004; H 0.3380 0.4541 0.0476; H 0.3877 0.4695 0.1384; H 0.8797 0.4075 0.1485; H 0.7689 0.4536 0.1605; H 0.7416 0.4499 0.0734; H 0.7032 0.3126 0.0114; H 0.6979 0.2310 0.0572; H 0.8428 0.2809 0.0931; H 0.1383 0.1493 0.5986; H 0.1910 0.2453 0.6166; H 0.0835 0.2122 0.6382; H 0.3167 0.0795 0.7886; H 0.2265 0.0513 0.6964; H 0.1539 0.1039 0.7324; H 0.4966 0.3866 0.8435; H 0.3373 0.4169 0.8009; H 0.4253 0.4451 0.7647; H 0.4859 0.3542 0.7067; H 0.4237 0.2610 0.6832; H 0.5472 0.2818 0.7742; H 0.7086 0.4427 0.7001; H 0.6778 0.4033 0.7620; H 0.7180 0.3424 0.7138; H 0.9421 0.3718 0.7327; H 0.0536 0.4286 0.8079; H 0.9165 0.4719 0.7327; H 0.7656 0.3937 0.9469; H 0.7948 0.4459 0.8897; H 0.9232 0.4141 0.9753; H 0.9565 0.2680 0.0006; H 0.8789 0.2024 0.9276; H 0.7928 0.2488 0.9584; H 0.0269 0.9668 0.9634; H 0.3323 0.9330 0.0178; H 0.5682 0.4674 0.1248; H 0.7447 0.3115 0.1605; H 0.3592 0.1597 0.7112; H 0.2746 0.3409 0.6920; H 0.8928 0.4558 0.8349; H 0.7395 0.3103 0.8473"}, "gas": {"Cu4(C6H14PSe2)4": {"search": "The learned potential OrbMol-v2 relaxed 40 shaken starts, with any groups turned, and no other isomer tried. DFT relaxed the shape that it has in the crystal's start, and the potential's lowest. They ended within 0.3 kJ/mol.", "ligand_atoms_at_bonding_distance": "Cu has 3 Se (×4)", "dipole_D": 0.06, "structure_Å": "Se 0.422 -2.509 -2.611; Se 2.375 2.414 1.360; Se -1.636 3.261 -0.098; Se -1.163 -3.182 1.346; Se 0.671 1.376 -2.386; Se -2.718 -0.426 -0.672; Se 2.491 -1.317 0.285; Se -0.443 0.374 2.775; Cu -0.455 -0.544 -1.468; Cu 1.428 0.788 -0.186; Cu -1.200 0.961 0.575; Cu 0.228 -1.200 1.080; P -0.665 3.163 -2.039; P -2.975 -2.345 0.488; P 2.334 -2.577 -1.583; P 1.306 1.757 3.133; C 1.490 4.786 -1.286; C 0.906 4.770 -3.746; C -2.707 4.471 -3.440; C -2.827 1.952 -3.358; C -5.585 -1.537 1.206; C -3.733 -1.041 2.857; C -4.169 -4.853 0.091; C -2.887 -3.875 -1.858; C 5.098 -2.207 -2.039; C 3.515 -0.633 -3.229; C 1.748 -4.873 -0.087; C 2.856 -5.229 -2.332; C 3.526 1.819 4.838; C 3.032 -0.382 3.707; C 0.085 2.835 5.436; C -0.343 4.018 3.243; C 0.363 4.692 -2.315; C -1.903 3.166 -3.431; C -4.256 -2.014 1.801; C -3.781 -3.572 -0.656; C 3.726 -2.052 -2.704; C 2.752 -4.324 -1.099; C 2.430 0.876 4.330; C 0.669 3.231 4.076; H 2.236 3.993 -1.455; H 1.117 4.685 -0.258; H 1.996 5.760 -1.385; H 1.534 5.669 -3.847; H 0.112 4.830 -4.504; H 1.536 3.894 -3.971; H -3.448 4.437 -4.255; H -2.079 5.361 -3.595; H -3.251 4.592 -2.490; H -3.423 1.974 -2.432; H -2.266 1.006 -3.387; H -3.522 1.967 -4.213; H -6.302 -1.350 2.022; H -6.039 -2.273 0.527; H -5.450 -0.593 0.655; H -3.571 -0.041 2.426; H -2.785 -1.391 3.291; H -4.472 -0.948 3.669; H -4.628 -5.562 -0.616; H -4.892 -4.673 0.900; H -3.277 -5.332 0.523; H -1.935 -4.325 -1.537; H -2.654 -2.965 -2.429; H -3.401 -4.583 -2.528; H 5.881 -1.878 -2.740; H 5.320 -3.246 -1.754; H 5.167 -1.577 -1.137; H 2.535 -0.526 -3.717; H 4.297 -0.393 -3.967; H 3.580 0.103 -2.412; H 0.734 -4.900 -0.514; H 1.714 -4.257 0.823; H 2.036 -5.897 0.198; H 3.089 -6.257 -2.011; H 3.644 -4.911 -3.031; H 1.898 -5.251 -2.876; H 4.191 1.269 5.523; H 3.127 2.687 5.384; H 4.134 2.188 3.997; H 3.665 -0.122 2.843; H 2.256 -1.084 3.370; H 3.661 -0.895 4.452; H -0.309 3.734 5.937; H 0.827 2.378 6.106; H -0.751 2.129 5.310; H -1.268 3.435 3.107; H 0.049 4.267 2.248; H -0.601 4.953 3.766; H -0.352 5.516 -2.135; H -1.284 3.092 -4.344; H -4.388 -3.005 2.272; H -4.690 -3.051 -1.008; H 3.638 -2.756 -3.553; H 3.741 -4.237 -0.612; H 1.763 0.582 5.161; H 1.573 3.853 4.218"}, "CuC6H14PSe2 (the monomer)": {"search": "The learned potential OrbMol-v2 relaxed 48 shaken starts, with its groups turned and its ligands swung about the metal. DFT relaxed the shape that it has in the crystal's start, and the potential's lowest. They ended within 0.3 kJ/mol.", "net_unpaired_electrons": 0, "ligand_atoms_at_bonding_distance": "Cu has 1 P and 2 Se", "dipole_D": 2.8, "structure_Å": "Se 0.923 1.573 -0.853; Se -0.167 -1.429 1.409; Cu 1.320 0.252 0.970; P -0.538 -0.103 -0.395; C -1.744 -2.217 -1.783; C 0.740 -1.873 -2.141; C -2.668 1.376 -1.458; C -2.251 1.585 1.032; C -0.609 -1.196 -1.896; C -2.220 0.657 -0.183; H -1.751 -2.854 -2.682; H -2.734 -1.747 -1.699; H -1.592 -2.869 -0.908; H 0.981 -2.565 -1.319; H 1.552 -1.137 -2.228; H 0.692 -2.452 -3.077; H -3.662 1.822 -1.295; H -2.741 0.703 -2.325; H -1.969 2.191 -1.708; H -1.587 2.449 0.874; H -1.935 1.064 1.946; H -3.276 1.959 1.179; H -0.811 -0.488 -2.721; H -2.873 -0.214 0.013"}}}, "run_times": ["r²SCAN single point on a molecule, to choose its spin, in VASP, 4 runs (96 atoms): 189 to 542 s each on 32 vCPUs (AMD EPYC, Intel Xeon).", "rev-vdW-DF2 relaxation of a crystal and its cell in VASP (384 atoms): 5,377 s on 32 vCPUs (AMD EPYC).", "single points on a crystal, up to r²SCAN+rVV10, in VASP (384 atoms): 5,539 s on 32 vCPUs (Intel Xeon).", "single points on a crystal, up to PBE0, in VASP (384 atoms): 21,520 s on 32 vCPUs (AMD EPYC).", "rev-vdW-DF2 single point on a molecule in its crystal's shape, in VASP (96 atoms): 374 s on 32 vCPUs (AMD EPYC).", "a search of a molecule's shapes, with the learned potential OrbMol-v2, 3 runs (24 to 96 atoms): 81 to 236 s each on 8 vCPUs (AMD EPYC, Intel Xeon).", "rev-vdW-DF2 relaxation of a molecule in VASP, 2 runs (96 atoms): 1,472 to 1,644 s each on 32 vCPUs (AMD EPYC, Intel Xeon).", "single points on a molecule, up to r²SCAN+rVV10, in VASP (96 atoms): 2,138 s on 32 vCPUs (AMD EPYC).", "single points on a molecule, up to PBE0, in VASP (96 atoms): 1,527 s on 32 vCPUs (AMD EPYC).", "r²SCAN single point on a molecule, to choose its spin, in VASP, 2 runs (24 atoms): 48 to 161 s each on 16 vCPUs (AMD EPYC).", "rev-vdW-DF2 relaxation of a molecule in VASP, 2 runs (24 atoms): 393 to 919 s each on 16 vCPUs (AMD EPYC).", "single points on a molecule, up to r²SCAN+rVV10, in VASP (24 atoms): 277 s on 16 vCPUs (Intel Xeon).", "single points on a molecule, up to PBE0, in VASP (24 atoms): 139 s on 16 vCPUs (Intel Xeon)."]}